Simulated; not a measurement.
{"formula": "FrCl", "space_group": "Fm-3m", "property": "spin–orbit splittings at the band edges", "method": {"name": "r²SCAN with spin–orbit coupling", "program": "dft", "known_error": "In our tests on 11 semiconductors with no atom heavier than tellurium, r²SCAN's split-off energies were typically 5% under the measured ones (in Carrier and Wei, arXiv:cond-mat/0403409), while its gaps are usually too narrow, and its spin splittings have had only one test against measurement (Sakano et al., arXiv:1205.3005)."}, "notes": ["The bands, and so the gap, were made self-consistent with spin–orbit coupling, with no atom moved.", "The crystal has an inversion, which with time reversal keeps every level twofold, so no band's spins are split.", "The remaining notes are on the crystal's structure and ground state.", "Nearly all the compounds of Fr from which the hull is built are copies of like elements' compounds, so a missing competing phase is likelier than usual.", "The gap of a halide in r²SCAN+rVV10 is typically 25 to 35% too narrow, by our tests.", "With spin–orbit coupling a gap in r²SCAN+rVV10 is usually too narrow, so it needn't be nearer the real one than the gap without."], "values": {"r²SCAN_gap_without_the_coupling_eV": 4.85, "r²SCAN_gap_with_the_coupling_eV": 4.71, "valence_top_at": "X", "conduction_bottom_at": "Γ", "valence_split_off_energy_eV": 0.46, "valence_spin_splitting_meV": 0, "valence_spin_splitting_coefficient_α_eV_Å": 0, "conduction_spin_splitting_meV": 0, "conduction_spin_splitting_coefficient_α_eV_Å": 0}, "structure": {"cell": {"a": 7.069}, "sites": [["Fr", "4a", 0, 0, 0], ["Cl", "4b", 0.5, 0.5, 0.5]], "relaxed_in": "r²SCAN+rVV10", "starting_structure": "a guess, made by putting other elements into another crystal's structure, with its cell estimated from like compounds, by learned potentials and a fit to DFT's volumes"}, "ground_state": {"method": "r²SCAN+rVV10", "program": "dft", "energy_above_hull_meV_per_atom": 48, "magnetic_order": "none"}, "notes_on_the_results": {"notes": ["Without the coupling, the valence edge at X has three levels within 110 meV. With it, the second pair of levels there lies 54 meV lower than the first, and the third 493 meV lower. That fits one threefold level which the crystal field has split, with a split-off energy of 458 meV, though the levels' orbitals weren't examined.", "Without the coupling, the conduction edge isn't a threefold level that lies clear of the other bands, so it gets no split-off energy.", "The remaining notes are on the crystal's structure and ground state.", "The crystal lies 48 meV per atom above another structure of this formula, one built by analogy with a form of CsCl, in space group Pm-3m."]}, "run_times": {"this_property": ["r²SCAN single point, 2 runs (2 atoms): 2 s (5×5×5 k-mesh) and 3 s (432 k-points) on 4 vCPUs (Intel Xeon).", "r²SCAN single point with band energies, 2 runs (2 atoms, 5×5×5 k-mesh): 2 s (bands at 47 k-points) and 2 s (bands at 12 k-points) on 4 vCPUs (Intel Xeon).", "r²SCAN+SOC single point with band energies (2 atoms, 5×5×5 k-mesh, with a search for the band edges over many further k-points): 20 s on 4 vCPUs (Intel Xeon).", "Together these used 1.9 vCPU-minutes."]}}